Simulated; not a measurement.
{"formula": "CsPb2Br5", "space_group": "I4/mcm", "property": "cell", "units": {"volume": "Å³ per atom", "a": "Å", "c": "Å"}, "notes": ["A calculated cell leaves out zero-point and thermal expansion, unless its method names them.", "The starting structure is a calculated one from the Materials Project, with 16 atoms in the primitive cell.", "A method without structure_from relaxed the crystal itself. Its time sums all of its runs on this crystal, with any search of magnetic orders. A method with structure_from starts from that ground state, whose runs its time leaves out, and so does one with relaxed_again_from, which then relaxes the crystal by its own method. Runs on elements and free atoms, which many crystals share, are mostly left out too. Machines differ, so like runs' times can differ severalfold. K-points are counted before symmetry."], "calculated": {"the local density approximation": [{"method": "LDA", "program": "our DFT code", "values": {"volume": 31.0, "a": 8.26, "c": 14.54}, "vCPU_hours": 0.089, "longest_run": "Our DFT code, LDA relaxation (16 atoms, 16 k-points, 6 steps): 12 s on 4 vCPUs (AMD EPYC)"}], "GGAs": [{"method": "AM05", "program": "VASP 6.6.1", "values": {"volume": 35.79, "a": 8.46, "c": 16.004}}, {"method": "BLYP", "program": "our DFT code", "values": {"volume": 41.69, "a": 8.919, "c": 16.772}, "vCPU_hours": 0.11, "longest_run": "Our DFT code, BLYP single point with band energies (16 atoms, 16 k-points, bands at 32 k-points): 21 s on 4 vCPUs (AMD EPYC)"}, {"method": "PBE", "program": "VASP 6.6.1", "values": {"volume": 37.18, "a": 8.606, "c": 16.064}}, {"method": "PBE", "program": "our DFT code", "values": {"volume": 37.2, "a": 8.607, "c": 16.068}, "vCPU_hours": 0.1, "longest_run": "Our DFT code, PBE single point with band energies (16 atoms, 16 k-points, bands at 31 k-points): 17 s on 4 vCPUs (AMD EPYC)"}, {"method": "PBEsol", "program": "our DFT code", "values": {"volume": 33.45, "a": 8.377, "c": 15.257}, "vCPU_hours": 0.067, "longest_run": "Our DFT code, PBEsol relaxation (16 atoms, 16 k-points, 7 steps): 14 s on 4 vCPUs (AMD EPYC)"}, {"method": "PBEsol", "program": "VASP 6.6.1", "values": {"volume": 33.45, "a": 8.377, "c": 15.254}}, {"method": "revPBE", "program": "our DFT code", "values": {"volume": 41.38, "a": 8.839, "c": 16.951}, "vCPU_hours": 0.2, "longest_run": "Our DFT code, revPBE relaxation (16 atoms, 16 k-points, 8 steps): 16 s on 4 vCPUs (AMD EPYC)"}, {"method": "RPBE", "program": "our DFT code", "values": {"volume": 42.73, "a": 8.956, "c": 17.047}, "vCPU_hours": 0.12, "longest_run": "Our DFT code, RPBE single point with band energies (16 atoms, 16 k-points, bands at 29 k-points): 20 s on 4 vCPUs (AMD EPYC)"}, {"method": "PBEsol, at 300 K with vibrations, on the crystal relaxed again in that", "program": "Our DFT code; the learned potential PET-OMAD; the learned potential PET-MAD; the learned potential PET-OMat", "relaxed_again_from": "r²SCAN+rVV10", "calculation": "quasi-harmonic phonons", "values": {"volume": 35.11}, "details": {"volume": "and 33.45 without them"}, "vCPU_hours": 7.8, "longest_run": "Our DFT code, PBEsol single point (64 atoms, 12 k-points): 69 s on 16 vCPUs (AMD EPYC)", "notes_on_the_results": {"notes": ["In DFT the crystal is stable at the wavevectors that were calculated, at the volume that it has at rest. But in the learned potentials PET-OMAD, PET-MAD and PET-OMat, which relax the structure in place of DFT, the crystal has imaginary modes of 6i, 7i and 10i cm⁻¹ at rest or under a slight strain."]}}], "GGAs with dispersion forces": [{"method": "BEEF-vdW", "program": "VASP 6.6.1", "values": {"volume": 37.98, "a": 8.733, "c": 15.936}}, {"method": "optB86b-vdW", "program": "VASP 6.6.1", "values": {"volume": 33.45, "a": 8.473, "c": 14.909}}, {"method": "optB88-vdW", "program": "VASP 6.6.1", "values": {"volume": 33.98, "a": 8.531, "c": 14.94}}, {"method": "PBE+D3", "program": "our DFT code", "values": {"volume": 34.03, "a": 8.476, "c": 15.157}, "vCPU_hours": 0.07, "longest_run": "Our DFT code, PBE+D3 relaxation (16 atoms, 16 k-points, 7 steps): 15 s on 4 vCPUs (AMD EPYC)"}, {"method": "rev-vdW-DF2", "program": "VASP 6.6.1", "values": {"volume": 33.69, "a": 8.491, "c": 14.956}}, {"method": "revPBE+D3", "program": "our DFT code", "values": {"volume": 34.31, "a": 8.495, "c": 15.214}, "vCPU_hours": 0.07, "longest_run": "Our DFT code, revPBE+D3 relaxation (16 atoms, 16 k-points, 6 steps): 14 s on 4 vCPUs (AMD EPYC)"}, {"method": "rVV10", "program": "VASP 6.6.1", "values": {"volume": 34.11, "a": 8.573, "c": 14.849}}, {"method": "vdW-DF-cx", "program": "VASP 6.6.1", "values": {"volume": 33.15, "a": 8.42, "c": 14.963}}, {"method": "vdW-DF2", "program": "VASP 6.6.1", "values": {"volume": 37.65, "a": 8.835, "c": 15.433}}, {"method": "vdW-DF3-opt2", "program": "VASP 6.6.1", "values": {"volume": 33.16, "a": 8.463, "c": 14.816}}], "meta-GGAs": [{"method": "LAK", "program": "VASP 6.6.1", "values": {"volume": 36.1, "a": 8.712, "c": 15.224}}, {"method": "MS2", "program": "VASP 6.6.1", "values": {"volume": 34.99, "a": 8.451, "c": 15.677}}, {"method": "revTPSS", "program": "VASP 6.6.1", "values": {"volume": 35.54, "a": 8.469, "c": 15.854}}, {"method": "r²SCAN", "program": "our DFT code", "values": {"volume": 35.34, "a": 8.529, "c": 15.548}, "vCPU_hours": 0.13, "longest_run": "Our DFT code, r²SCAN relaxation (16 atoms, 16 k-points, 6 steps): 17 s on 4 vCPUs (AMD EPYC)"}, {"method": "r²SCAN", "program": "VASP 6.6.1", "values": {"volume": 35.3, "a": 8.527, "c": 15.536}}, {"method": "r²SCAN", "program": "ABINIT 10.8.3", "values": {"volume": 35.38, "a": 8.531, "c": 15.559}}, {"method": "r²SCAN+D3", "program": "our DFT code", "values": {"volume": 33.97, "a": 8.473, "c": 15.141}, "vCPU_hours": 0.19, "longest_run": "Our DFT code, r²SCAN+D3 relaxation (16 atoms, 16 k-points, 6 steps): 15 s on 4 vCPUs (AMD EPYC)"}, {"method": "r²SCAN+D4", "program": "our DFT code", "values": {"volume": 34.38, "a": 8.491, "c": 15.263}, "vCPU_hours": 0.16, "longest_run": "Our DFT code, r²SCAN+D4 relaxation (16 atoms, 16 k-points, 6 steps): 15 s on 4 vCPUs (AMD EPYC)"}, {"method": "r²SCAN+rVV10", "program": "our DFT code", "values": {"volume": 33.45, "a": 8.452, "c": 14.983}, "vCPU_hours": 0.31, "longest_run": "Our DFT code, r²SCAN+rVV10 single point with band energies (16 atoms, 16 k-points, bands at 38 k-points): 26 s on 16 vCPUs (AMD EPYC)"}, {"method": "r²SCAN-L", "program": "VASP 6.6.1", "values": {"volume": 35.02, "a": 8.531, "c": 15.397}}, {"method": "SCAN", "program": "VASP 6.6.1", "values": {"volume": 34.81, "a": 8.498, "c": 15.423}}, {"method": "r²SCAN+rVV10, at 300 K with vibrations", "program": "Our DFT code; the learned potential PET-OMAD; the learned potential PET-MAD; the learned potential PET-OMat", "structure_from": "r²SCAN+rVV10", "calculation": "quasi-harmonic phonons", "values": {"volume": 34.66}, "details": {"volume": "and 33.45 without them"}, "vCPU_hours": 14, "longest_run": "Our DFT code, r²SCAN+rVV10 single point (64 atoms, 8 k-points): 2.5 min on 16 vCPUs (Intel Xeon)", "notes_on_the_results": {"notes": ["In DFT the crystal is stable at the wavevectors that were calculated, at the volume that it has at rest. But in the learned potentials PET-OMAD, PET-MAD and PET-OMat, which relax the structure in place of DFT, the crystal has imaginary modes of 6i, 7i and 10i cm⁻¹ at rest or under a slight strain."]}}], "hybrid functionals": [{"method": "B3LYP", "program": "our DFT code", "values": {"volume": 39.97, "a": 8.811, "c": 16.473}, "vCPU_hours": 0.92, "longest_run": "Our DFT code, B3LYP relaxation (16 atoms, 9 k-points, 7 steps): 93 s on 16 vCPUs (Intel Xeon)"}, {"method": "HSE06", "program": "our DFT code", "values": {"volume": 36.6, "a": 8.556, "c": 15.998}, "vCPU_hours": 0.6, "longest_run": "Our DFT code, HSE06 relaxation (16 atoms, 9 k-points, 5 steps): 68 s on 16 vCPUs (AMD EPYC)"}, {"method": "HSE06", "program": "VASP 6.6.1", "values": {"volume": 36.53, "a": 8.553, "c": 15.981}}, {"method": "HSE06+D3", "program": "our DFT code", "values": {"volume": 32.6, "a": 8.381, "c": 14.85}, "vCPU_hours": 0.82, "longest_run": "Our DFT code, HSE06+D3 relaxation (16 atoms, 2×2×2 k-mesh, 5 steps): 73 s on 16 vCPUs (AMD EPYC)"}, {"method": "HSEsol", "program": "our DFT code", "values": {"volume": 33.78, "a": 8.379, "c": 15.395}, "vCPU_hours": 2.1, "longest_run": "Our DFT code, HSEsol relaxation (16 atoms, 9 k-points, 7 steps): 4.9 min on 16 vCPUs (AMD EPYC)"}, {"method": "PBE0", "program": "our DFT code", "values": {"volume": 36.41, "a": 8.545, "c": 15.955}, "vCPU_hours": 0.66, "longest_run": "Our DFT code, PBE0 relaxation (16 atoms, 9 k-points, 6 steps): 75 s on 16 vCPUs (AMD EPYC)"}, {"method": "r²SCAN0", "program": "our DFT code", "values": {"volume": 35.23, "a": 8.512, "c": 15.558}, "vCPU_hours": 0.46, "longest_run": "Our DFT code, r²SCAN0 relaxation (16 atoms, 9 k-points, 5 steps): 38 s on 16 vCPUs (AMD EPYC)"}, {"method": "r²SCANh", "program": "our DFT code", "values": {"volume": 35.27, "a": 8.517, "c": 15.557}, "vCPU_hours": 0.57, "longest_run": "Our DFT code, r²SCANh relaxation (16 atoms, 9 k-points, 4 steps): 59 s on 16 vCPUs (Intel Xeon)"}]}, "without_a_value": [{"methods": ["OFR2 in VASP"], "why": "Our set-up doesn't run it."}, {"methods": ["AFQMC on the volume"], "why": "Our set-up doesn't run it: The RPA that corrects AFQMC could outlast the 20 hours that a run is given here. That limit goes by the cell's volume and electrons, the number of its symmetry operations, and an estimate of its k-mesh, which changes in steps, so that a slightly larger cell can be within it. It is reached sooner with the d shell of Pb."}]}